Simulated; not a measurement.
{"formula": "La(SeO4)F", "space_group": "C2/m", "property": "phonon spectrum", "method": {"name": "harmonic phonons by finite displacements in r²SCAN", "program": "The DFT code for the forces and phonopy 4.13 for the dynamical matrices, with our own scripts for the force constants, their interpolation and the sums", "known_error": "In our tests of r²SCAN on insulators without moments, the highest optical frequency at Γ, without any longitudinal shift, was typically 1.3% from the measured one (91 crystals) and the entropy at 298 K 1.2% (62), with nine in ten within about 6 and 4%, but one soft polar mode was 30% too low. Those tests had phonopy's usual interpolation, and not this one, which hasn't been tested against measurement. It's least sure for the softest sound waves, which it can make too stiff or too soft, and so for the displacements, above all in layers, chains or molecules."}, "notes": ["The force constants are from frozen waves at 6 distinct wavevectors, on a superlattice that is at least 12 Å across. 2 further waves were calculated apart, and the interpolation doesn't use them.", "The LO–TO splitting is from Born charges and ε∞ found by perturbation theory with r²SCAN.", "The optical frequencies at Γ are without the shift of the longitudinal modes.", "The sums over the modes are given whether or not the crystal survives to each temperature, and leave out anharmonicity and thermal expansion.", "An instability between the calculated wavevectors could be missed, as could a weak one to a uniform strain.", "The Debye temperature is that of a Debye spectrum with the same mean frequency, and can lie far from the usual one, which rests on the sound waves.", "Wavevectors q are in the reciprocal axes of the conventional cell.", "The remaining notes are on the crystal's structure and ground state.", "The gap in r²SCAN is typically 20 to 30% too narrow, by our tests."], "structure": {"cell": {"a": 9.522, "b": 7.518, "c": 6.933, "beta": 105.54}, "sites": [["La", "4i", 0.2081, 0, 0.1304], ["Se", "4i", 0.3503, 0, 0.726], ["O", "4i", 0.2475, 0, 0.4979], ["O", "4i", 0.4774, 0, 0.2639], ["O", "8j", 0.1898, 0.3291, 0.1462], ["F", "4i", 0.0257, 0, 0.827]], "relaxed_in": "r²SCAN", "starting_structure": "a calculated one from the Alexandria database"}, "values": {"has_imaginary_modes": false, "highest_frequency_cm-1": 993, "optical_frequencies_at_gamma_cm-1": [49, 66, 67, 85, 110, 113, 116, 123, 134, 138, 145, 145, 167, 174, 184, 213, 221, 282, 290, 301, 310, 314, 346, 358, 367, 382, 391, 395, 414, 456, 462, 790, 812, 837, 856, 906, 907, 915, 931], "highest_longitudinal_frequency_at_gamma_cm-1": 993, "frequencies_at_zone_boundary_cm-1": {"q = (0, 0, 1/2)": [22, 42, 53, 63, 71, 96, 96, 107, 113, 115, 124, 125, 142, 147, 154, 169, 177, 185, 215, 219, 283, 293, 302, 319, 333, 339, 358, 368, 384, 392, 404, 413, 451, 492, 791, 811, 849, 856, 905, 911, 916, 984], "q = (1, 0, 0)": [27, 28, 58, 65, 76, 77, 85, 104, 108, 125, 126, 137, 138, 141, 152, 170, 177, 196, 212, 218, 285, 287, 289, 311, 326, 353, 363, 369, 378, 402, 405, 424, 454, 461, 788, 819, 856, 860, 908, 912, 922, 956], "q = (1/2, 1/2, 0)": [42, 56, 57, 71, 89, 91, 99, 102, 107, 111, 123, 130, 142, 151, 169, 178, 179, 186, 206, 223, 285, 287, 298, 310, 336, 337, 368, 368, 390, 405, 411, 412, 452, 464, 823, 831, 846, 850, 908, 909, 916, 958], "q = (1, 0, 1/2)": [46, 65, 70, 71, 89, 98, 98, 102, 113, 121, 124, 134, 136, 147, 155, 156, 177, 193, 212, 219, 287, 291, 296, 302, 336, 343, 355, 368, 388, 396, 398, 422, 459, 462, 789, 817, 840, 869, 905, 910, 941, 952], "q = (1/2, 1/2, 1/2)": [55, 58, 77, 83, 90, 95, 102, 105, 110, 112, 124, 128, 141, 156, 161, 170, 180, 190, 207, 223, 285, 293, 299, 312, 337, 346, 349, 370, 388, 390, 399, 419, 460, 462, 815, 816, 842, 864, 907, 908, 942, 947]}, "dispersion_cm-1": {"(ζ, 0, 0)": {"ζ = 0": [0, 0, 0, 49, 66, 67, 85, 110, 113, 116, 123, 134, 143, 145, 167, 168, 183, 184, 213, 221, 282, 290, 301, 310, 340, 346, 367, 381, 382, 395, 414, 431, 456, 465, 790, 812, 845, 857, 906, 910, 915, 984], "ζ = 1/2*": [21, 39, 44, 69, 76, 82, 97, 98, 103, 115, 116, 136, 139, 144, 152, 168, 179, 195, 214, 219, 284, 288, 294, 311, 334, 346, 367, 381, 384, 400, 410, 428, 449, 463, 789, 816, 851, 859, 907, 912, 917, 971], "ζ = 1": [27, 28, 58, 65, 76, 77, 85, 104, 108, 125, 126, 137, 138, 141, 152, 170, 177, 196, 212, 218, 285, 287, 289, 311, 326, 353, 363, 369, 378, 402, 405, 424, 454, 461, 788, 819, 856, 860, 908, 912, 922, 956]}, "(0, ζ, 0)": {"ζ = 0": [0, 0, 0, 49, 66, 67, 85, 110, 113, 120, 123, 134, 138, 145, 167, 174, 176, 184, 213, 256, 282, 290, 301, 314, 315, 346, 358, 367, 391, 395, 403, 414, 456, 462, 812, 837, 857, 877, 906, 907, 915, 931], "ζ = 1/2*": [21, 38, 65, 70, 78, 87, 94, 111, 118, 120, 124, 128, 144, 151, 164, 175, 180, 196, 205, 224, 284, 287, 295, 312, 323, 349, 355, 369, 392, 397, 400, 422, 458, 461, 813, 842, 844, 867, 908, 909, 918, 941], "ζ = 1": [27, 28, 58, 65, 76, 77, 85, 104, 108, 125, 126, 137, 138, 141, 152, 170, 177, 196, 212, 218, 285, 287, 289, 311, 326, 353, 363, 369, 378, 402, 405, 424, 454, 461, 788, 819, 856, 860, 908, 912, 922, 956]}, "(0, 0, ζ)": {"ζ = 0": [0, 0, 0, 49, 66, 67, 85, 110, 113, 116, 123, 134, 141, 145, 160, 167, 184, 190, 213, 221, 282, 301, 310, 310, 338, 346, 358, 367, 382, 393, 395, 414, 456, 493, 790, 812, 848, 857, 906, 912, 915, 985], "ζ = 1/4*": [15, 27, 51, 63, 65, 68, 100, 102, 112, 116, 122, 136, 138, 146, 152, 174, 176, 190, 214, 220, 282, 296, 306, 316, 334, 343, 358, 368, 382, 394, 398, 415, 453, 492, 791, 812, 849, 856, 906, 912, 915, 984], "ζ = 1/2": [22, 42, 53, 63, 71, 96, 96, 107, 113, 115, 124, 125, 142, 147, 154, 169, 177, 185, 215, 219, 283, 293, 302, 319, 333, 339, 358, 368, 384, 392, 404, 413, 451, 492, 791, 811, 849, 856, 905, 911, 916, 984]}}, "density_of_states": {"bin_width_cm-1": 50, "percent_of_modes": [3, 13, 16, 11, 5, 7, 8, 10, 5, 5, 0, 0, 0, 0, 0, 1, 6, 3, 8, 2]}, "mean_frequency_cm-1": 349, "mean_frequency_by_element_cm-1": {"La": 137, "Se": 344, "O": 429, "F": 244}, "debye_temperature_of_the_mean_frequency_K": 669, "widest_gap_cm-1": 295, "branch_groups": [{"branches": 18, "range_cm-1": [0, 198], "kinetic_energy_percent": {"O": 41, "La": 30, "Se": 16, "F": 13}}, {"branches": 2, "range_cm-1": [205, 256], "kinetic_energy_percent": {"O": 69, "Se": 18, "La": 11}}, {"branches": 12, "range_cm-1": [282, 432], "kinetic_energy_percent": {"O": 58, "F": 29}}, {"branches": 2, "range_cm-1": [449, 493], "kinetic_energy_percent": {"O": 75, "Se": 19}}, {"branches": 4, "range_cm-1": [788, 877], "kinetic_energy_percent": {"O": 85, "Se": 14}}, {"branches": 4, "range_cm-1": [904, 993], "kinetic_energy_percent": {"O": 84, "Se": 16}}], "zero_point_energy_meV_per_atom": 64.8, "vibrational_free_energy_meV_per_atom": {"50 K": 64, "100 K": 62, "200 K": 48, "298 K": 27, "600 K": -75, "1000 K": -265}, "vibrational_entropy_J_per_K_mol_atoms": {"50 K": 2.8, "100 K": 8.1, "200 K": 17.3, "298 K": 24.4, "600 K": 39.3, "1000 K": 51.3}, "isochoric_heat_capacity_J_per_K_mol_atoms": {"50 K": 5.1, "100 K": 10.3, "200 K": 16.2, "298 K": 19.2, "600 K": 22.9, "1000 K": 24.1}, "isochoric_specific_heat_at_298_K_J_per_g_K": 0.446, "mean_on_site_force_constant_N_per_m": {"La": 203, "Se": 963, "O": 261, "F": 84}, "rms_displacement_along_one_axis_at_298_K_Å": {"La": 0.094, "Se": 0.095, "O": 0.142, "F": 0.177}, "rms_displacement_along_one_axis_at_0_K_Å": {"La": 0.035, "Se": 0.038, "O": 0.07, "F": 0.077}, "rms_displacement_by_axis_at_298_K_Å": {"La": {"a": 0.093, "b": 0.097, "c": 0.089}, "Se": {"a": 0.093, "b": 0.106, "c": 0.083}, "O": {"a": 0.136, "b": 0.16, "c": 0.121}, "F": {"a": 0.105, "b": 0.269, "c": 0.101}}}, "ground_state": {"method": "r²SCAN", "program": "dft", "energy_above_hull_meV_per_atom": 17, "magnetic_order": "none"}, "notes_on_the_results": {"notes": ["For the interpolation, each force constant, apart from the dipoles' part, which is summed by Ewald's method, is shared among its pair's periodic images, with weights that fall as the seventh power of their distance, and the shares are then adjusted to meet Born and Huang's conditions of rotational invariance and zero stress. That leaves the modes at the superlattice's own wavevectors as they were calculated.", "Calculated apart, the lowest mode is 16 cm⁻¹ at q = (0, 2/5, 0), where the interpolation gives 18, and 14 cm⁻¹ at q = (1/4, 0, −1/4), where the interpolation gives 18.", "The zone's boundary is listed only where a wave doubles the cell. The softest mode there has 43% of its kinetic energy on La, 28% on Se and 24% on O, and moves the atoms mostly along b. O moves furthest.", "The dispersion's lines are in the reciprocal axes of the conventional cell, and run from Γ up to the wave that doubles the primitive cell. A point with * is interpolated, which is least sure for the lowest branches, and can make a real mode imaginary, or an imaginary one real. At ζ = 0 the longitudinal modes have their shift for that direction."]}, "run_times": {"this_property": ["r²SCAN single point, 29 runs (14 atoms): from 12 s (50 k-points) to 26 s (4×4×4 k-mesh) on 4 vCPUs (AMD EPYC), summing to 10 min.", "r²SCAN single point, 105 runs: from 12 s (28 atoms, 32 k-points) to 79 s (112 atoms, 9 k-points) on 16 vCPUs, summing to 40 min.", "r²SCAN DFPT permittivity and Born charges with their ground state (14 atoms, 45 k-points, further k-points of its own for the field's response): 18 s on 16 vCPUs (Intel Xeon).", "phonopy, phonon spectrum and thermal properties from given force constants (14 atoms): 5 s on 4 vCPUs (AMD EPYC).", "phonopy, phonon spectrum and thermal properties from given force constants (14 atoms): 24 s on 1 vCPU (Intel Xeon).", "phonopy, phonon density of states from given force constants (14 atoms): 8 s on 1 vCPU (Intel Xeon).", "phonopy, phonon dispersion from given force constants (14 atoms): 1 s on 1 vCPU (Intel Xeon).", "Together these used 11 vCPU-hours."]}}